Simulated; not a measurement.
{"formula": "Rb2FeCl2F2", "space_group": "C2/m", "property": "effective masses", "method": {"name": "r²SCAN+U without spin–orbit coupling or phonons, as the bare bands' conductivity masses, averaged over each edge's carriers at 300 K", "program": "The DFT code and BoltzTraP2 26.3.1"}, "notes": ["A carrier's mass is the harmonic mean over directions.", "The distance to the next band is the least at one k-point, among the states within 0.1 eV of the edge.", "A density-of-states mass is that of one band with both spins which would hold as many carriers.", "The moments are held in their order, which a real crystal may have lost at 300 K. Another order, even of nearly the same energy, can halve or double a heavy mass.", "Values are capped at 50 mₑ. A heavier mass is only rough, and the interpolation's noise can make it far too light.", "These masses can depend strongly on the U, and with the same U two codes differed by a quarter in one of our tests. Real carriers in such a crystal may hop as small polarons, which are left out.", "Coordinates of k are in the reciprocal axes of the conventional cell.", "The remaining notes are on the crystal's structure and ground state.", "In our tests on five chlorides and bromides, the gap in r²SCAN with a U was up to 1.5 eV too narrow. We have tested no fluoride, whose gap may be several eV too narrow.", "r²SCAN+U can choose the wrong magnetic order, or give one to a crystal that really has none."], "caution": "Some of these results are doubtful; see the notes after them.", "values": {"electron_mass_mₑ": 0.94, "electron_masses_by_direction_mₑ": {"along b": 0.62, "at 4° from c": 0.9, "at 4° from the normal to the bc plane": 2.2}, "electron_density_of_states_mass_mₑ": 0.59, "effective_density_of_conduction_states_at_300_K_per_cm3": 1.1e+19, "conduction_bottom_at": "Γ", "distance_to_the_next_conduction_band_of_its_spin_eV": 0.2, "distance_to_the_conduction_bottom_of_the_other_spin_eV": 0.31, "hole_mass_mₑ": 29, "hole_masses_by_direction_mₑ": {"along b": 10, "along c": "over 50", "normal to the bc plane": "over 50"}, "hole_density_of_states_mass_mₑ": 20, "effective_density_of_valence_states_at_300_K_per_cm3": 2.3e+21, "valence_top_at": "near k = (1, 0.36, −0.5)", "distance_to_the_next_valence_band_of_its_spin_eV": 1.78, "distance_to_the_valence_top_of_the_other_spin_eV": 0.91}, "structure": {"cell": {"a": 12.793, "b": 3.963, "c": 7.332, "beta": 119.99}, "sites": [["Rb", "4i", 0.1779, 0, 0.7059], ["Fe", "2a", 0, 0, 0], ["Cl", "4i", 0.4562, 0, 0.7285], ["F", "4i", 0.1659, 0, 0.0723]], "relaxed_in": "r²SCAN+U (U = 2.5 eV on Fe)", "starting_structure": "a calculated one from the Alexandria database"}, "ground_state": {"method": "r²SCAN+U", "program": "dft", "energy_above_hull_meV_per_atom": 15, "magnetic_order": "ferromagnetic", "kind_of_order_is_decided_in_this_method": false}, "notes_on_the_results": {"notes": ["Holes, whose edge lies at a point near k = (1, 0.36, −0.5): 10.3 mₑ along b, 160 along c and 37000 normal to the bc plane, with a harmonic mean of 29.0. Their density-of-states mass, that of one band with both spins which would hold as many carriers as all their valleys do, is 20.2 mₑ. At the edge's own wavevector, the next band of its spin lies 2.11 eV lower. Among the states within 0.1 eV of the edge, that vertical distance falls to about 1.78 eV. The other spin's edge lies about 0.91 eV lower.", "HSE06 puts the valence top at zone-boundary point k = (0.5, 0.5, −0.5), so the holes' masses may differ from these.", "The remaining notes are on the crystal's structure and ground state.", "The magnetic order is undecided, since the lowest states are too close to rank with confidence.", "The gap depends on the order: in r²SCAN+U and on the same k-points, another state, with opposed spins and no net moment, has a gap that is 0.06 eV wider."], "on_the_method": {"known_error": "We have no test on magnets or on bands as narrow as its holes', whose masses depend strongly on the functional and the U, and whose real carriers often hop as small polarons."}}, "run_times": {"this_property": ["r²SCAN+U single point with band energies, 6 runs (7 atoms, 288 k-points, spin-polarised): from 12 s (bands at 1 k-point) to 27 s (bands at 320 k-points) on 16 vCPUs (Intel Xeon), summing to 1.7 min.", "BoltzTraP2, band interpolation and Boltzmann transport (7 atoms, 5 bands, 526 irreducible k-points): 7 s on 4 vCPUs (Intel Xeon).", "Together these used 28 vCPU-minutes."]}}